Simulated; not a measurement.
{"conductor": "NiAl (CsCl type)", "boundary": "Σ3 (22-1)/(001)[1-10] asymmetric tilt boundary", "disorientation_deg": 60.0, "series": ["The resistance of grain boundaries in NiAl (CsCl type): the misorientation of the (111) twin, on other planes through [1-10]", "The resistance of the Σ3 (22-1)/(001)[1-10] asymmetric tilt boundary in cubic conductors"], "method": "Landauer transmission at zero bias between two semi-infinite perfect crystals, from plane-wave PAW DFT in our DFT code, in r²SCAN, PBEsol and LAK (the meta-GGA of Lebeda, Aschebrock and Kümmel), all on one structure. The junction's potential comes from a slab of 102 atoms, with about 15 Å or more of each crystal, k-points that span 38 Å or more, a Gaussian smearing of 0.1 eV and no search for lower electronic states. The program then solved that slab again with Fermi–Dirac occupations at 300 K, on k-points that it chose for an error of 1% in the resistance (472 inequivalent ones in r²SCAN, where the table of runs counts the first run's). Each crystal's potential comes from a bulk run of its own. The plane waves fade out smoothly around 480 eV in r²SCAN, 360 eV in PBEsol and 570 eV in LAK. The conductance per area, G, is averaged over the electrons' energies at 300 K, with the atoms at rest, and is summed over 535 inequivalent k-points in r²SCAN, which the program refined. With G₁ and G₂ the perfect crystals' ballistic conductances, the specific resistance is 1/G − (1/G₁ + 1/G₂)/2, a formula that takes the arriving electrons' directions to be randomised. 1 fΩ m² is 10⁻¹⁵ Ω m².", "structure_found_by": "The clean boundary is flat, ordered and at 0 K. 646 trials on interatomic potentials, ranked by the learned potential PET-MAD, proposed its forms, at the crystal's own composition. r²SCAN relaxed the best in a periodic bicrystal, whose boundaries are about 13 Å apart, and this is the lowest that ended soundly, or the simplest that ties with it. It was then set between two perfect crystals at r²SCAN's lattice, which were held at the offset of that bicrystal's grains, and r²SCAN relaxed the 20 Å between them again, in a slab with about 7 Å or more of each.", "tests": "On 15 ordered grain boundaries in 11 conductors, 25 Å of each crystal in the slab changed the resistance by at most 0.5%. Relaxing a region about 10 Å thicker around each of those boundaries changed its resistance by at most 2%. As a second code, SIESTA with TBtrans repeated 200 of our smaller ordered boundaries in PBEsol, on the same structures and by the same formula. Of those, 95 had a guest, and 183 were drawn at random. It gave no result on 2 more. Our DFT code's whole resistance differed from SIESTA's by a median 1.3%, and by at most 20%.", "lab_check": "We found no usable measurement of the resistance of a boundary or fault in such a compound. On elemental metals' clean boundaries this method missed its lab check, as in earlier studies, since real polycrystals resisted up to several times as much.", "results": {"r²SCAN": {"specific_resistance_fOhm_m2": 0.736, "conductance_per_fOhm_m2": 0.583, "perfect_crystal's_ballistic_conductance_per_fOhm_m2": {"lower grain": 1.06, "upper grain": 0.985}, "percent_of_channels_reflected": {"lower grain": 45.0, "upper grain": 40.8}, "percent_that_must_reflect_for_want_of_a_channel_at_the_same_wavevector_of_this_cell": {"lower grain": 22.0, "upper grain": 17.0}, "program's_estimate_of_the_k_sum's_error_in_the_conductance_percent": 0.6}, "PBEsol": {"specific_resistance_fOhm_m2": 0.701, "conductance_per_fOhm_m2": 0.597, "perfect_crystal's_ballistic_conductance_per_fOhm_m2": {"lower grain": 1.06, "upper grain": 0.992}, "percent_of_channels_reflected": {"lower grain": 43.9, "upper grain": 39.8}, "percent_that_must_reflect_for_want_of_a_channel_at_the_same_wavevector_of_this_cell": {"lower grain": 22.0, "upper grain": 16.0}, "program's_estimate_of_the_k_sum's_error_in_the_conductance_percent": 0.6}, "LAK": {"specific_resistance_fOhm_m2": 0.781, "conductance_per_fOhm_m2": 0.5669, "perfect_crystal's_ballistic_conductance_per_fOhm_m2": {"lower grain": 1.06, "upper grain": 0.98}, "percent_of_channels_reflected": {"lower grain": 46.5, "upper grain": 42.1}, "percent_that_must_reflect_for_want_of_a_channel_at_the_same_wavevector_of_this_cell": {"lower grain": 23.0, "upper grain": 16.0}, "program's_estimate_of_the_k_sum's_error_in_the_conductance_percent": 0.6}}, "range_across_methods_as_percent_of_their_mean": 10.9, "resistivity_that_one_such_boundary_across_a_line_every_10_nm_would_add_uOhm_cm": {"r²SCAN": 7.36, "PBEsol": 7.01, "LAK": 7.81}, "copper_calculated_likewise": {"boundary": "Σ5 (210)[001] symmetric tilt boundary", "specific_resistance_fOhm_m2": {"r²SCAN": 0.142, "PBEsol": 0.14, "LAK": 0.146}, "this_boundary's_over_that": {"r²SCAN": 5.2, "PBEsol": 5.0, "LAK": 5.3}}, "the_boundary": {"about": "In r²SCAN, for the clean boundary in the periodic bicrystal. A bond joins unlike atoms within 3.1 Å. An atom is disturbed if its neighbours lie, as a root mean square, over a tenth of the shortest bond from their places in either grain.", "lattice_constants_A": [2.864, 2.864, 2.864], "energy_J_m2": 0.659, "excess_volume_A3_per_A2": 0.25, "repeat's_area_A2": 24.6, "the_boundary's_plane_is": "no mirror or glide plane", "disturbed_atoms_per_nm2": 40.6, "net_bonds_missing_per_nm2": 12.2, "shortest_distances_A": {"bicrystal": {"Al–Al": 2.6, "Al–Ni": 2.34, "Ni–Ni": 2.43}, "bulk": {"Al–Al": 2.86, "Al–Ni": 2.48, "Ni–Ni": 2.86}}}, "its_electrons": {"method": "r²SCAN", "percent_reflected_at_0.15_eV_below_the_Fermi_level_at_it_and_0.15_eV_above": [44, 43, 42]}, "structure": {"repeat_in_the_plane_A": [[4.05, 0.0, 0.0], [-2.025, 6.075, 0.0]], "lower_crystal": {"fills_the_heights_below_A": 4.12, "vectors_A": [[4.05, 0.0, 0.0], [2.025, 6.075, 0.0], [0.0, 2.7, 0.9546]], "atoms_A": [["Ni", 2.025, 6.075, 7.222], ["Al", 2.025, 4.05, 8.654]]}, "atoms_between_A": [["Ni", 0.0, 4.048, 4.359], ["Al", 2.025, 5.398, 4.832], ["Ni", 2.025, 0.673, 5.309], ["Al", 0.0, 2.024, 5.79], ["Ni", 2.025, 3.381, 6.267], ["Al", 0.0, 4.721, 6.756], ["Ni", 0.0, -0.016, 7.212], ["Al", 2.025, 1.342, 7.686], ["Ni", 0.0, 2.69, 8.181], ["Al", 2.025, 4.042, 8.659], ["Ni", 0.0, 5.408, 9.164], ["Al", 0.0, 0.682, 9.579], ["Ni", 2.025, 1.98, 10.068], ["Al", 0.0, 3.419, 10.577], ["Ni", 2.025, 4.814, 10.959], ["Al", 0.0, 5.995, 11.77], ["Ni", 0.0, 1.395, 11.882], ["Al", 2.025, 2.723, 12.323], ["Ni", 0.0, 3.72, 13.192], ["Ni", 2.025, 5.428, 13.308], ["Al", 0.0, 1.575, 14.424], ["Al", 0.0, 5.667, 14.634], ["Al", 2.025, 3.591, 14.768], ["Ni", 2.025, 5.704, 16.028], ["Ni", 0.0, 3.532, 16.077], ["Ni", 2.025, 1.567, 16.095], ["Al", 0.0, 5.608, 17.482], ["Al", 0.0, 1.575, 17.499], ["Al", 2.025, 3.615, 17.506], ["Ni", 2.025, 5.631, 18.904], ["Ni", 0.0, 3.597, 18.922], ["Ni", 2.025, 1.573, 18.918], ["Al", 0.0, 5.624, 20.353], ["Al", 0.0, 1.572, 20.359], ["Al", 2.025, 3.604, 20.356], ["Ni", 2.025, 1.575, 21.783], ["Ni", 2.025, 5.622, 21.798], ["Ni", 0.0, 3.604, 21.79], ["Al", 0.0, 5.627, 23.216], ["Al", 2.025, 3.598, 23.216], ["Al", 0.0, 1.576, 23.215]], "upper_crystal": {"fills_the_heights_above_A": 23.936, "vectors_A": [[-2.025, -2.025, 0.0], [2.025, -2.025, 0.0], [0.0, 0.0, 2.8638]], "atoms_A": [["Ni", 0.0, 7.65, 18.924], ["Al", 0.0, 5.625, 20.356]]}}, "run_times": ["r²SCAN relaxation between two leads, in our DFT code (71 atoms): 10 s on one H200.", "r²SCAN transmission in our DFT code (102 atoms): 157 s on one H200.", "PBEsol transmission in our DFT code (102 atoms): 117 s on one H200.", "LAK transmission in our DFT code (102 atoms): 200 s on one H200."]}